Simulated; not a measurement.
{"formula": "MgZn3O4", "space_group": "Pmn2_1", "property": "point defect", "of": {"defect": "N on O's site", "site": ["O", "2a", 0, 0.1657, 0.6195]}, "method": {"name": "HSE06 supercell at one k-point, with the atoms held where r²SCAN left them after a search in PBEsol, and corrected for its size", "program": "VASP 6.6.1, with our DFT code for the band gap and the permittivities, and pydefect 0.10.1 for the correction", "known_error": "Only two deep acceptors' levels were checked, which were 0.06 and 0.13 eV deeper than measured."}, "notes": ["Charges from +1 to −1 were calculated, in a supercell of 64 atoms whose images lie 10.0 Å apart. There, at one mean-value k-point, away from Γ, VASP relaxed nine defect structures with PBEsol, and then, with r²SCAN, the best at each charge that the defect held. A relaxation stops, often at its first step in the second functional, once it is predicted to gain under 4 meV more in the first or 8 meV in the second, and that gain is counted. One that runs out of steps may have up to 50 meV left. The size correction (after Kumagai and Oba) uses a static permittivity of 7.6 to 8.5 by axis. Of three sites it is on the one that is lowest at a charge of −1, by 0.05 and 0.05 eV in PBEsol. Its other charges were started only there, and on another site its levels may differ.", "Each charge's spin was chosen in PBEsol, at a k-point that splits degenerate levels, so a higher one may be the true one. Only the nearest neighbours are listed, so longer bonds may be left out.", "The remaining notes are on the crystal's structure and ground state.", "The gap of an oxide of Zn, Cd, In or tetravalent Sn in r²SCAN is often half the real one."], "caution": "Some of these results are doubtful; see the notes after them.", "values": {"host_band_gap_eV": 3.2, "stable_charges": [1, 0, -1], "transition_levels": [{"charges": "+1/0", "above_valence_band_eV": 0.37, "below_conduction_band_eV": 2.84}, {"charges": "0/-1", "above_valence_band_eV": 1.88, "below_conduction_band_eV": 1.32}]}, "structure": {"cell": {"a": 6.486, "b": 5.617, "c": 5.187}, "sites": [["Mg", "2a", 0, 0.1659, 0], ["Zn", "2a", 0, 0.8307, 0.4997], ["Zn", "4b", 0.2499, 0.3342, 0.5], ["O", "2a", 0, 0.1657, 0.6195], ["O", "2a", 0, 0.8339, 0.1175], ["O", "4b", 0.2487, 0.3326, 0.1178]], "relaxed_in": "r²SCAN", "starting_structure": "a calculated one from the Alexandria database"}, "ground_state": {"method": "r²SCAN", "program": "our DFT code", "energy_above_hull_meV_per_atom": 24, "magnetic_order": "none"}, "notes_on_the_results": {"notes": ["VASP then ran HSE06 on three of the defect's structures and on the perfect cell, with the atoms held. Those are the states that were stable in r²SCAN or might become so, and the hybrid hasn't tested any other charge. The valence-band top is the perfect cell's highest level, moved by r²SCAN's step from its k-point to the true top, and the gap of 3.2 eV is HSE06's by our DFT code.", "As the Fermi level rises through the gap, the defect's charge goes from +1 to 0, then −1. (+1/0) lies 0.37 eV above the valence-band top and 2.84 eV below the conduction-band bottom. (0/−1) lies 1.88 eV above the valence-band top and 1.32 eV below the conduction-band bottom.", "Counting from the valence-band top, the study from r²SCAN's energies, in the same gap, has (+1/0) at 0.90 eV; (0/−1) at 2.00 eV. Not all of that study's levels are settled.", "At a charge of −1, it has 3 Zn at 1.90 Å and 1 Mg at 1.99 Å, where O had 1 Mg at 1.97 Å and 3 Zn at 1.98 Å. At a charge of 0, with one unpaired electron and 70% of the atoms' spin on one N, it has 3 Zn at 1.95 Å and 1 Mg at 2.11 Å, where O had 1 Mg at 1.97 Å and 3 Zn at 1.98 Å. At a charge of +1, with two unpaired electrons and 53% of the atoms' spin on one N, it has 3 Zn at 1.97 Å and 1 Mg at 2.16 Å, where O had 1 Mg at 1.97 Å and 3 Zn at 1.98 Å.", "At a charge of +1, HSE06 leaves a force of 0.8 eV/Å, net of any in the perfect cell, on an atom, so that state might gain up to some tenths of an eV by relaxing.", "HSE06 often makes so wide a gap too narrow, by a few tenths of an eV or, in the widest, by over 2 eV, so levels may lie further from one edge or both than is given, and one just inside the true gap may be missed."]}, "run_times": {"this_property": ["Our DFT code, r²SCAN single point (16 atoms, 48 k-points): 11 s on 4 vCPUs (AMD EPYC).", "Our DFT code, HSE06 single point with band energies (16 atoms, 54 k-points, bands at 1 k-point): 48 s on 16 vCPUs (AMD EPYC).", "Our DFT code, r²SCAN single point with band energies (16 atoms, 108 k-points, bands at 4 k-points): 14 s on 4 vCPUs (AMD EPYC).", "Our DFT code, r²SCAN DFPT Γ-point phonons, permittivity and Born charges with their ground state (16 atoms, 96 k-points, further k-points of its own for the field's response): 77 s on 16 vCPUs (AMD EPYC).", "pydefect, finite-size charge corrections, 11 runs: 2 to 3 s each on 4 vCPUs (AMD EPYC), summing to 27 s.", "Its runs, timed or not, include those on the perfect crystal, and the semilocal search for the defect's structures."]}}